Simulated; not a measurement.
{"subject": "A step of wet etching: the Si–N bond of Si(NHSiH₃)₂(NH₂)–NH₂, attacked in water by H₃O⁺ (hydrolysis), with 3 further water molecules", "context": "The cluster is a free molecule that stands for one site of silicon nitride, with no lattice to hold it. The etchant is met in acid baths. Clusters and etchants are crossed systematically, so this needn't be a workable etch, and one step's rate isn't a film's etch rate.", "cluster_smiles": "N[Si:1](N[SiH3])(N[SiH3])[NH2:2]", "etchant_smiles": "[OH3+:3]", "numbered_atoms": "1 is the centre, 2 leaves it, and 3 or an atom like it attacks. Protons on N, O, S and halogens are free to move, so the names are of the starting forms.", "total_charge": 1, "method": {"search": "A learned potential (OrbMol-v2), with a correction for the solvent that we fitted to DFT, searched at random for the complexes, intermediates and saddles, with protons passing directly or by way of the other molecules. It kept only paths on which the named etchant breaks the named bond, though a water may bind the centre too, and which leave the cluster's other bonds whole. So an attack by another of the molecules, on another bond or on a capping group may be faster. Most of that search ran on a quicker network that we taught to copy the potential, which then refined the lowest. All structures are closed shells, so no path by way of radicals, or of the solid's own electrons and holes, was searched.", "structures_and_vibrations": "B3LYP-D4 in PySCF, in a C-PCM continuum of water with SMD's radii (but at least 2 Å for metals), then converged the lowest candidates, followed each saddle downhill to both its ends by relaxations in short steps, and gave the vibrations, by differences of its forces. Its basis is def2-SVP on H to F, and def2-TZVP on heavier atoms without the main groups' f functions, with diffuse functions on N, chalcogens and halogens. Every structure, vibration and energy here is from DFT or beyond. ", "energies": "Final energies are single points by PySCF, in the def2-TZVPD basis with density fitting, in SMD's continuum of water at 25 °C, with SMD18's radii for Br and I and at least 2 Å for each metal. Elements past Kr have def2's scalar-relativistic core potentials, and there is no other relativity, no spin–orbit coupling and no counterpoise correction. The second continuum is C-PCM, with 1.2 times the van der Waals radii (1.32 Å for H, and at least 2.4 Å for metals) and no surface tensions. The values in a vacuum are on the same structures. There most ions with two or more negative charges don't bind their last electrons, which only the basis holds in. CCSD(T) is a composite estimate of its basis limit in a vacuum, with ωB97M-V's solvation energy added: Hartree–Fock in quadruple zeta, MP2's correlation extrapolated from triple and quadruple zeta (both by PySCF), and Psi4's DLPNO-CCSD(T) less its local MP2 in triple zeta, with its normal cut-offs, but for a tight one on pairs and looser ones on triples. The bases are jun-cc-pV(n+d)Z for H, B to F and Al to Cl, cc-pwCVnZ for the d block, and aug-cc-pwCVnZ less its highest diffuse shell for the heavier p block, with core potentials from Cu on. The d block's outer cores and the heavier p block's d shells are correlated, and other cores are frozen. On 14 small reactions of ours, the local approximation was 0.014 eV (0.6% of their mean size) from canonical CCSD(T) on average, and at most 0.04 eV (3%), and bound every complex a little too weakly.", "charges_and_bond_orders": "Charges, Wiberg's bond orders (both in intrinsic atomic orbitals) and frontier levels are ωB97M-V's in SMD. Atoms are numbered by their lines in that point's own structure, and angles are in degrees.", "free_energies": "A free energy adds to each method's energy the zero-point and thermal terms of a rigid rotor and harmonic oscillator, with Grimme's free-rotor entropy for soft modes, at 1 mol/L. Each state is the lowest arrangement that was found for it, with no symmetry number or entropy of conformers, so values are for one bond. Changes of conformer and of hydrogen bonds, the moves of protons away from an intermediate's centre or within the reactants' and products' complexes, and a metal's uptake of water are all taken to be fast.", "barriers_and_rates": "The barrier is the largest rise in free energy along the path, from the separate reactants, their complex, or any intermediate that is reached before that rise's top. B3LYP-D4, with estimated thermal terms, judges which minima off the path are so reached. But where such a minimum seemed deep enough to raise the barrier, and its way in lay within about 30 kJ/mol of that top, ωB97M-V at 25 °C settles it for all methods. Every method's barrier is along the path that is lowest by ωB97M-V, which needn't be its own lowest. Rates are Eyring's, with no tunnelling or recrossing. The continuum is that of pure water at 25 °C at every temperature, which is a rough stand-in for a hot or concentrated bath, and its own entropy is counted in the energy. Bringing molecules together costs a gas's entropy here, so a barrier from the separate reactants probably grows too fast with temperature, by roughly 15 kJ/mol in 100 K, and these rates give no reliable activation energy."}, "known_errors": "These calculations missed their check against measurements, in every method. On 31 measured rates of molecules in water, ωB97M-V's barriers are 13 kJ/mol (17%) off on average, which is over a hundredfold in rate. It orders 49 of 53 clearly different pairs of molecules' rates rightly, but its differences are about as far off as the measured ones are large. Against 19 etch rates of Si, Ge and their compounds, each taken as one site's barrier, it's 27 kJ/mol (30%) off, and orders only 16 of 21 clear pairs rightly, so it doesn't predict selectivities. Its 22 activation energies are 30 kJ/mol (51%) too low on average. No molecule tested an oxidation, fluoride's attack on Si, or any bond of Si or Ge but Si–O, and nothing tested HfO₂, ZrO₂, a low-k film or any III–V compound but AlN. For Si–N bonds, ωB97M-V's barriers are 38 kJ/mol (40%) too low on average against six etch rates of silicon nitride, and they wrongly make it faster than silica in dilute HF. Water's own path also runs in such a bath, so a barrier above water's doesn't mean that this etchant slows the step. In our own tests, three new searches in place of the one, with an earlier and less thorough way of following them up, moved 102 barriers by 4 kJ/mol (6%) on average, 13 of them by over 10, and by at most 26. Converging and vibrating the structures again in a triple-zeta basis on every atom moved 21 smaller cases' barriers by 1.2 kJ/mol (1.4%) on average, and by at most 4. The forces leave out the grid's response. Adding it, on a finer grid, moved 34 structures' free energies by 0.3 kJ/mol on average (0.4% of a typical barrier), and by at most 3.", "separate_reactants": {"about": "The zero of every level is the cluster alone at 1 mol/L, and the etchant together with its waters at 1 mol/L, each in the continuum.", "cluster": {"centre": "Si2", "centre's_charge": 1.74, "centre's_neighbours": [{"atoms": "Si2–N3", "group": "NH₂, which leaves", "length_ang": 1.723, "bond_order": 0.78, "charge": -1.05, "hydrogen_bonds_accepted": 0}, {"atoms": "Si2–N1", "group": "NH₂", "length_ang": 1.717, "bond_order": 0.82, "charge": -1.05, "hydrogen_bonds_accepted": 0, "angle_from_the_leaving_atom": 124}, {"atoms": "Si2–N4", "group": "NH(Si)", "length_ang": 1.727, "bond_order": 0.76, "charge": -1.2, "hydrogen_bonds_accepted": 0, "angle_from_the_leaving_atom": 103}, {"atoms": "Si2–N6", "group": "NH(Si)", "length_ang": 1.727, "bond_order": 0.76, "charge": -1.2, "hydrogen_bonds_accepted": 0, "angle_from_the_leaving_atom": 103}], "highest_filled_eV": -9.36, "lowest_empty_eV": 0.837}, "etchant_with_its_waters": {"molecules": "H₃O⁺ + 3 H₂O", "highest_filled_eV": -12.24, "imaginary_modes_counted_as_real_per_cm": ["30i"]}}, "mechanism": "associative: the centre takes a new group, and the bond breaks afterwards", "lowest_path_found": [{"point": "the reactants' complex", "molecules": "Si₃H₁₃N₄⁺ + 4 H₂O", "free_energy_at_25_C_kJ_per_mol": {"ωB97M-V": -16.1, "PBE0-D3(BJ)": -23.8, "r²SCAN-D4": -18.6, "LC-ωPBE-D3(BJ)": -20.1, "CCSD(T)": -14.6, "ωB97M-V in C-PCM": -19.9}, "energy_without_thermal_terms_by_ωB97M-V_kJ_per_mol": -85.7, "centre": "Si2", "centre's_charge": 1.77, "centre's_neighbours": [{"atoms": "Si2–N7", "group": "NH₂, which leaves", "length_ang": 1.713, "bond_order": 0.82, "charge": -1.01, "hydrogen_bonds_accepted": 1}, {"atoms": "Si2–N1", "group": "NH₃", "length_ang": 1.825, "bond_order": 0.58, "charge": -0.8, "hydrogen_bonds_accepted": 0, "angle_from_the_leaving_atom": 104}, {"atoms": "Si2–N3", "group": "NH(Si)", "length_ang": 1.695, "bond_order": 0.83, "charge": -1.19, "hydrogen_bonds_accepted": 0, "angle_from_the_leaving_atom": 109}, {"atoms": "Si2–N5", "group": "NH(Si)", "length_ang": 1.705, "bond_order": 0.81, "charge": -1.19, "hydrogen_bonds_accepted": 0, "angle_from_the_leaving_atom": 120}]}, {"point": "saddle 1", "what": "Between the two ends of its descents, Si2–O9 forms.", "unstable_mode_per_cm": "28i", "that_mode_mostly_changes": ["Si2–O9"], "free_energy_at_25_C_kJ_per_mol": {"ωB97M-V": 5.1, "PBE0-D3(BJ)": 6.4, "r²SCAN-D4": 6.8, "LC-ωPBE-D3(BJ)": 5.2, "CCSD(T)": 9.0, "ωB97M-V in C-PCM": 0.7}, "energy_without_thermal_terms_by_ωB97M-V_kJ_per_mol": -72.6, "centre": "Si2", "centre's_charge": 1.75, "centre's_neighbours": [{"atoms": "Si2–N7", "group": "NH₂, which leaves", "length_ang": 1.72, "bond_order": 0.82, "charge": -1.0, "hydrogen_bonds_accepted": 1}, {"atoms": "Si2–N1", "group": "NH₃", "length_ang": 1.888, "bond_order": 0.52, "charge": -0.77, "hydrogen_bonds_accepted": 0, "angle_from_the_leaving_atom": 96}, {"atoms": "Si2–N3", "group": "NH(Si)", "length_ang": 1.704, "bond_order": 0.83, "charge": -1.18, "hydrogen_bonds_accepted": 0, "angle_from_the_leaving_atom": 125}, {"atoms": "Si2–N5", "group": "NH(Si)", "length_ang": 1.698, "bond_order": 0.82, "charge": -1.18, "hydrogen_bonds_accepted": 0, "angle_from_the_leaving_atom": 112}, {"atoms": "Si2–O9", "group": "OH₂", "length_ang": 2.603, "bond_order": 0.11, "charge": -0.76, "hydrogen_bonds_accepted": 0, "angle_from_the_leaving_atom": 81}]}, {"point": "intermediate 1", "what": "an adduct", "molecules": "Si₃H₁₅N₄O⁺ + 3 H₂O", "free_energy_at_25_C_kJ_per_mol": {"ωB97M-V": -12.1, "PBE0-D3(BJ)": -14.5, "r²SCAN-D4": -14.6, "LC-ωPBE-D3(BJ)": -17.2, "CCSD(T)": -8.0, "ωB97M-V in C-PCM": -14.3}, "energy_without_thermal_terms_by_ωB97M-V_kJ_per_mol": -90.2, "note": "It's the same molecule as intermediate 4, but for its conformer and any protons away from the centre, with a like group named as the one that leaves. So no saddle need be crossed between them.", "centre": "Si2", "centre's_charge": 1.72, "centre's_neighbours": [{"atoms": "Si2–N7", "group": "NH₂, which leaves", "length_ang": 1.737, "bond_order": 0.79, "charge": -1.0, "hydrogen_bonds_accepted": 1}, {"atoms": "Si2–N1", "group": "NH₃", "length_ang": 1.994, "bond_order": 0.43, "charge": -0.76, "hydrogen_bonds_accepted": 0, "angle_from_the_leaving_atom": 89}, {"atoms": "Si2–N3", "group": "NH(Si)", "length_ang": 1.736, "bond_order": 0.73, "charge": -1.2, "hydrogen_bonds_accepted": 0, "angle_from_the_leaving_atom": 120}, {"atoms": "Si2–N5", "group": "NH(Si)", "length_ang": 1.729, "bond_order": 0.78, "charge": -1.18, "hydrogen_bonds_accepted": 0, "angle_from_the_leaving_atom": 123}, {"atoms": "Si2–O9", "group": "OH₂", "length_ang": 1.907, "bond_order": 0.39, "charge": -0.71, "hydrogen_bonds_accepted": 0, "angle_from_the_leaving_atom": 88}]}, {"point": "saddle 2", "what": "Between the two ends of its descents, H31 moves from O9 to O11.", "unstable_mode_per_cm": "202i", "that_mode_mostly_changes": ["O9–H31", "O11–H31"], "free_energy_at_25_C_kJ_per_mol": {"ωB97M-V": -2.3, "PBE0-D3(BJ)": -11.0, "r²SCAN-D4": -15.7, "LC-ωPBE-D3(BJ)": -9.2, "CCSD(T)": 3.6, "ωB97M-V in C-PCM": -1.1}, "energy_without_thermal_terms_by_ωB97M-V_kJ_per_mol": -81.7, "note": "By ωB97M-V, with the thermal terms, it lies under a neighbouring minimum, and so is no barrier from that side.", "centre": "Si2", "centre's_charge": 1.72, "centre's_neighbours": [{"atoms": "Si2–N7", "group": "NH₂, which leaves", "length_ang": 1.755, "bond_order": 0.73, "charge": -1.0, "hydrogen_bonds_accepted": 1}, {"atoms": "Si2–N1", "group": "NH₃", "length_ang": 2.022, "bond_order": 0.41, "charge": -0.76, "hydrogen_bonds_accepted": 0, "angle_from_the_leaving_atom": 88}, {"atoms": "Si2–N3", "group": "NH(Si)", "length_ang": 1.74, "bond_order": 0.76, "charge": -1.18, "hydrogen_bonds_accepted": 0, "angle_from_the_leaving_atom": 121}, {"atoms": "Si2–N5", "group": "NH(Si)", "length_ang": 1.74, "bond_order": 0.76, "charge": -1.18, "hydrogen_bonds_accepted": 0, "angle_from_the_leaving_atom": 118}, {"atoms": "Si2–O9", "group": "OH", "length_ang": 1.82, "bond_order": 0.47, "charge": -0.78, "hydrogen_bonds_accepted": 1, "angle_from_the_leaving_atom": 90}], "other_changing_bonds": [{"atoms": "O9–H31", "length_ang": 1.286, "bond_order": 0.34}, {"atoms": "O11–H31", "length_ang": 1.134, "bond_order": 0.49}]}, {"point": "intermediate 2", "what": "an adduct", "molecules": "Si₃H₁₄N₄O + H₃O⁺ + 2 H₂O", "free_energy_at_25_C_kJ_per_mol": {"ωB97M-V": -1.0, "PBE0-D3(BJ)": -9.7, "r²SCAN-D4": -14.6, "LC-ωPBE-D3(BJ)": -7.6, "CCSD(T)": 4.8, "ωB97M-V in C-PCM": 0.5}, "energy_without_thermal_terms_by_ωB97M-V_kJ_per_mol": -81.9, "note": "It's the same molecule as intermediate 5, but for its conformer and any protons away from the centre, with a like group named as the one that leaves. So no saddle need be crossed between them.", "centre": "Si2", "centre's_charge": 1.72, "centre's_neighbours": [{"atoms": "Si2–N7", "group": "NH₂, which leaves", "length_ang": 1.756, "bond_order": 0.73, "charge": -1.0, "hydrogen_bonds_accepted": 1}, {"atoms": "Si2–N1", "group": "NH₃", "length_ang": 2.03, "bond_order": 0.41, "charge": -0.76, "hydrogen_bonds_accepted": 0, "angle_from_the_leaving_atom": 88}, {"atoms": "Si2–N3", "group": "NH(Si)", "length_ang": 1.741, "bond_order": 0.75, "charge": -1.18, "hydrogen_bonds_accepted": 0, "angle_from_the_leaving_atom": 121}, {"atoms": "Si2–N5", "group": "NH(Si)", "length_ang": 1.741, "bond_order": 0.75, "charge": -1.18, "hydrogen_bonds_accepted": 0, "angle_from_the_leaving_atom": 118}, {"atoms": "Si2–O9", "group": "OH", "length_ang": 1.808, "bond_order": 0.49, "charge": -0.8, "hydrogen_bonds_accepted": 1, "angle_from_the_leaving_atom": 90}]}, {"point": "saddle 3", "what": "Between the two ends of its descents, H25 moves from O8 to O10 and H30 moves from O10 to N7.", "unstable_mode_per_cm": "98i", "that_mode_mostly_changes": ["O10–H25", "O8–H25"], "free_energy_at_25_C_kJ_per_mol": {"ωB97M-V": 0.9, "PBE0-D3(BJ)": -9.8, "r²SCAN-D4": -16.1, "LC-ωPBE-D3(BJ)": -5.9, "CCSD(T)": 7.2, "ωB97M-V in C-PCM": 1.2}, "energy_without_thermal_terms_by_ωB97M-V_kJ_per_mol": -80.4, "centre": "Si2", "centre's_charge": 1.72, "centre's_neighbours": [{"atoms": "Si2–N7", "group": "NH₂, which leaves", "length_ang": 1.77, "bond_order": 0.7, "charge": -0.98, "hydrogen_bonds_accepted": 1}, {"atoms": "Si2–N1", "group": "NH₃", "length_ang": 2.065, "bond_order": 0.39, "charge": -0.77, "hydrogen_bonds_accepted": 0, "angle_from_the_leaving_atom": 86}, {"atoms": "Si2–N3", "group": "NH(Si)", "length_ang": 1.743, "bond_order": 0.75, "charge": -1.18, "hydrogen_bonds_accepted": 0, "angle_from_the_leaving_atom": 120}, {"atoms": "Si2–N5", "group": "NH(Si)", "length_ang": 1.744, "bond_order": 0.75, "charge": -1.18, "hydrogen_bonds_accepted": 0, "angle_from_the_leaving_atom": 118}, {"atoms": "Si2–O9", "group": "OH", "length_ang": 1.766, "bond_order": 0.54, "charge": -0.86, "hydrogen_bonds_accepted": 1, "angle_from_the_leaving_atom": 90}], "other_changing_bonds": [{"atoms": "N7–H30", "length_ang": 1.633, "bond_order": 0.19}, {"atoms": "O8–H25", "length_ang": 1.111, "bond_order": 0.52}, {"atoms": "O10–H25", "length_ang": 1.337, "bond_order": 0.31}, {"atoms": "O10–H30", "length_ang": 1.035, "bond_order": 0.66}]}, {"point": "intermediate 3", "what": "an adduct", "molecules": "Si₃H₁₅N₄O⁺ + 3 H₂O", "free_energy_at_25_C_kJ_per_mol": {"ωB97M-V": -55.6, "PBE0-D3(BJ)": -56.5, "r²SCAN-D4": -58.8, "LC-ωPBE-D3(BJ)": -59.0, "CCSD(T)": -55.8, "ωB97M-V in C-PCM": -56.8}, "energy_without_thermal_terms_by_ωB97M-V_kJ_per_mol": -142.5, "centre": "Si2", "centre's_charge": 1.74, "centre's_neighbours": [{"atoms": "Si2–N7", "group": "NH₃, which leaves", "length_ang": 1.994, "bond_order": 0.44, "charge": -0.76, "hydrogen_bonds_accepted": 0}, {"atoms": "Si2–N1", "group": "NH₃", "length_ang": 1.986, "bond_order": 0.43, "charge": -0.76, "hydrogen_bonds_accepted": 0, "angle_from_the_leaving_atom": 175}, {"atoms": "Si2–N3", "group": "NH(Si)", "length_ang": 1.738, "bond_order": 0.74, "charge": -1.19, "hydrogen_bonds_accepted": 0, "angle_from_the_leaving_atom": 91}, {"atoms": "Si2–N5", "group": "NH(Si)", "length_ang": 1.731, "bond_order": 0.78, "charge": -1.18, "hydrogen_bonds_accepted": 0, "angle_from_the_leaving_atom": 92}, {"atoms": "Si2–O11", "group": "OH", "length_ang": 1.665, "bond_order": 0.73, "charge": -0.9, "hydrogen_bonds_accepted": 1, "angle_from_the_leaving_atom": 90}]}, {"point": "saddle 4", "what": "Between the two ends of its descents, Si2–N7 breaks.", "unstable_mode_per_cm": "87i", "that_mode_mostly_changes": ["Si2–N7"], "free_energy_at_25_C_kJ_per_mol": {"ωB97M-V": -43.6, "PBE0-D3(BJ)": -40.8, "r²SCAN-D4": -43.0, "LC-ωPBE-D3(BJ)": -43.0, "CCSD(T)": -40.8, "ωB97M-V in C-PCM": -49.4}, "energy_without_thermal_terms_by_ωB97M-V_kJ_per_mol": -112.4, "centre": "Si2", "centre's_charge": 1.79, "centre's_neighbours": [{"atoms": "Si2–N7", "group": "NH₃, which leaves", "length_ang": 2.664, "bond_order": 0.14, "charge": -0.82, "hydrogen_bonds_accepted": 0}, {"atoms": "Si2–N1", "group": "NH₃", "length_ang": 1.876, "bond_order": 0.52, "charge": -0.78, "hydrogen_bonds_accepted": 0, "angle_from_the_leaving_atom": 175}, {"atoms": "Si2–N3", "group": "NH(Si)", "length_ang": 1.703, "bond_order": 0.79, "charge": -1.2, "hydrogen_bonds_accepted": 0, "angle_from_the_leaving_atom": 82}, {"atoms": "Si2–N5", "group": "NH(Si)", "length_ang": 1.703, "bond_order": 0.81, "charge": -1.18, "hydrogen_bonds_accepted": 0, "angle_from_the_leaving_atom": 83}, {"atoms": "Si2–O11", "group": "OH", "length_ang": 1.633, "bond_order": 0.78, "charge": -0.88, "hydrogen_bonds_accepted": 1, "angle_from_the_leaving_atom": 81}], "other_imaginary_modes_counted_as_real_per_cm": ["77i"]}, {"point": "the products' complex", "molecules": "Si₃H₁₃N₃O₂ + NH₄⁺ + 2 H₂O", "free_energy_at_25_C_kJ_per_mol": {"ωB97M-V": -91.1, "PBE0-D3(BJ)": -90.9, "r²SCAN-D4": -97.1, "LC-ωPBE-D3(BJ)": -93.2, "CCSD(T)": -91.2, "ωB97M-V in C-PCM": -96.1}, "energy_without_thermal_terms_by_ωB97M-V_kJ_per_mol": -184.8, "centre": "Si2", "centre's_charge": 1.75, "centre's_neighbours": [{"atoms": "Si2–N7", "group": "NH₄, which leaves", "length_ang": 3.677, "bond_order": 0, "charge": -0.61, "hydrogen_bonds_accepted": 0}, {"atoms": "Si2–N1", "group": "NH₃", "length_ang": 2.028, "bond_order": 0.4, "charge": -0.76, "hydrogen_bonds_accepted": 0}, {"atoms": "Si2–N3", "group": "NH(Si)", "length_ang": 1.756, "bond_order": 0.71, "charge": -1.17, "hydrogen_bonds_accepted": 1}, {"atoms": "Si2–N5", "group": "NH(Si)", "length_ang": 1.737, "bond_order": 0.76, "charge": -1.18, "hydrogen_bonds_accepted": 0}, {"atoms": "Si2–O10", "group": "OH", "length_ang": 1.7, "bond_order": 0.67, "charge": -0.88, "hydrogen_bonds_accepted": 1}, {"atoms": "Si2–O11", "group": "OH", "length_ang": 1.755, "bond_order": 0.57, "charge": -0.88, "hydrogen_bonds_accepted": 1}]}], "barrier": {"at_25_C_kJ_per_mol": {"ωB97M-V": 21.2, "PBE0-D3(BJ)": 30.2, "r²SCAN-D4": 25.4, "LC-ωPBE-D3(BJ)": 25.3, "CCSD(T)": 23.6, "ωB97M-V in C-PCM": 21.1}, "range_over_the_methods_kJ_per_mol": 9.1, "that_range_as_percent_of_ωB97M-V's_barrier": 43, "by_ωB97M-V_it_runs": "from the reactants' complex to saddle 1", "its_parts_by_ωB97M-V_kJ_per_mol": {"energy_in_a_vacuum": 49.2, "the_continuum": -36.1, "zero_point_energy": 3.9, "thermal_enthalpy": -2.8, "minus_T_times_entropy": 7.0}, "the_same_rise_by_the_structures'_B3LYP-D4_kJ_per_mol": 29.9}, "rates": [{"celsius": 25, "barrier_by_ωB97M-V_kJ_per_mol": 21.2, "log10_of_the_rate_per_second_with_1_mol_per_L_of_etchant": {"ωB97M-V": 9.1, "PBE0-D3(BJ)": 7.5, "r²SCAN-D4": 8.4, "LC-ωPBE-D3(BJ)": 8.4, "CCSD(T)": 8.7, "ωB97M-V in C-PCM": 9.1}, "log10_of_the_dilute_rate_constant_from_the_separate_reactants_by_ωB97M-V_L_per_mol_s": "so high that the reactants' meeting would limit it"}, {"celsius": 80, "barrier_by_ωB97M-V_kJ_per_mol": 22.3, "log10_of_the_rate_per_second_with_1_mol_per_L_of_etchant": {"ωB97M-V": 9.6, "PBE0-D3(BJ)": 8.2, "r²SCAN-D4": 9.0, "LC-ωPBE-D3(BJ)": 9.0, "CCSD(T)": 9.2, "ωB97M-V in C-PCM": 9.3}}, {"celsius": 160, "barrier_by_ωB97M-V_kJ_per_mol": 33.4, "log10_of_the_rate_per_second_with_1_mol_per_L_of_etchant": {"ωB97M-V": 8.9, "PBE0-D3(BJ)": 8.9, "r²SCAN-D4": 8.9, "LC-ωPBE-D3(BJ)": 9.1, "CCSD(T)": 8.2, "ωB97M-V in C-PCM": 8.9}}], "another_path": {"mechanism": "associative: the centre takes a new group, and the bond breaks afterwards", "points": ["the reactants' complex", {"point": "saddle 5", "what": "Between the two ends of its descents, Si2–O10 forms.", "unstable_mode_per_cm": "82i", "that_mode_mostly_changes": ["Si2–O10"], "free_energy_at_25_C_kJ_per_mol": {"ωB97M-V": 5.1, "PBE0-D3(BJ)": 6.5, "r²SCAN-D4": 6.5, "LC-ωPBE-D3(BJ)": 5.5, "CCSD(T)": 9.1, "ωB97M-V in C-PCM": -0.7}, "energy_without_thermal_terms_by_ωB97M-V_kJ_per_mol": -76.5, "centre": "Si2", "centre's_charge": 1.74, "centre's_neighbours": [{"atoms": "Si2–N7", "group": "NH₃, which leaves", "length_ang": 1.896, "bond_order": 0.51, "charge": -0.78, "hydrogen_bonds_accepted": 0}, {"atoms": "Si2–N1", "group": "NH₂", "length_ang": 1.728, "bond_order": 0.8, "charge": -0.99, "hydrogen_bonds_accepted": 1, "angle_from_the_leaving_atom": 94}, {"atoms": "Si2–N3", "group": "NH(Si)", "length_ang": 1.709, "bond_order": 0.8, "charge": -1.19, "hydrogen_bonds_accepted": 0, "angle_from_the_leaving_atom": 103}, {"atoms": "Si2–N5", "group": "NH(Si)", "length_ang": 1.708, "bond_order": 0.82, "charge": -1.17, "hydrogen_bonds_accepted": 0, "angle_from_the_leaving_atom": 95}, {"atoms": "Si2–O10", "group": "OH₂", "length_ang": 2.366, "bond_order": 0.17, "charge": -0.73, "hydrogen_bonds_accepted": 0, "angle_from_the_leaving_atom": 170}]}, {"point": "intermediate 4", "what": "an adduct", "molecules": "Si₃H₁₅N₄O⁺ + 3 H₂O", "free_energy_at_25_C_kJ_per_mol": {"ωB97M-V": -10.0, "PBE0-D3(BJ)": -11.8, "r²SCAN-D4": -12.4, "LC-ωPBE-D3(BJ)": -14.3, "CCSD(T)": -6.7, "ωB97M-V in C-PCM": -12.6}, "energy_without_thermal_terms_by_ωB97M-V_kJ_per_mol": -89.3, "note": "It's the same molecule as intermediate 1, but for its conformer and any protons away from the centre, with a like group named as the one that leaves. So no saddle need be crossed between them.", "centre": "Si2", "centre's_charge": 1.72, "centre's_neighbours": [{"atoms": "Si2–N7", "group": "NH₃, which leaves", "length_ang": 1.995, "bond_order": 0.43, "charge": -0.76, "hydrogen_bonds_accepted": 0}, {"atoms": "Si2–N1", "group": "NH₂", "length_ang": 1.738, "bond_order": 0.79, "charge": -1.0, "hydrogen_bonds_accepted": 1, "angle_from_the_leaving_atom": 89}, {"atoms": "Si2–N3", "group": "NH(Si)", "length_ang": 1.729, "bond_order": 0.78, "charge": -1.18, "hydrogen_bonds_accepted": 0, "angle_from_the_leaving_atom": 90}, {"atoms": "Si2–N5", "group": "NH(Si)", "length_ang": 1.737, "bond_order": 0.73, "charge": -1.2, "hydrogen_bonds_accepted": 0, "angle_from_the_leaving_atom": 92}, {"atoms": "Si2–O11", "group": "OH₂", "length_ang": 1.902, "bond_order": 0.4, "charge": -0.71, "hydrogen_bonds_accepted": 0, "angle_from_the_leaving_atom": 176}]}, {"point": "saddle 6", "what": "Between the two ends of its descents, H29 moves from O10 to O9.", "unstable_mode_per_cm": "255i", "that_mode_mostly_changes": ["O10–H29", "O9–H29"], "free_energy_at_25_C_kJ_per_mol": {"ωB97M-V": -2.0, "PBE0-D3(BJ)": -10.2, "r²SCAN-D4": -15.2, "LC-ωPBE-D3(BJ)": -8.0, "CCSD(T)": 3.5, "ωB97M-V in C-PCM": -1.3}, "energy_without_thermal_terms_by_ωB97M-V_kJ_per_mol": -79.9, "note": "By ωB97M-V, with the thermal terms, it lies under a neighbouring minimum, and so is no barrier from that side.", "centre": "Si2", "centre's_charge": 1.72, "centre's_neighbours": [{"atoms": "Si2–N7", "group": "NH₃, which leaves", "length_ang": 2.022, "bond_order": 0.41, "charge": -0.76, "hydrogen_bonds_accepted": 0}, {"atoms": "Si2–N1", "group": "NH₂", "length_ang": 1.755, "bond_order": 0.73, "charge": -1.0, "hydrogen_bonds_accepted": 1, "angle_from_the_leaving_atom": 88}, {"atoms": "Si2–N3", "group": "NH(Si)", "length_ang": 1.74, "bond_order": 0.75, "charge": -1.18, "hydrogen_bonds_accepted": 0, "angle_from_the_leaving_atom": 90}, {"atoms": "Si2–N5", "group": "NH(Si)", "length_ang": 1.74, "bond_order": 0.76, "charge": -1.18, "hydrogen_bonds_accepted": 0, "angle_from_the_leaving_atom": 89}, {"atoms": "Si2–O10", "group": "OH", "length_ang": 1.822, "bond_order": 0.47, "charge": -0.78, "hydrogen_bonds_accepted": 1, "angle_from_the_leaving_atom": 177}], "other_changing_bonds": [{"atoms": "O9–H29", "length_ang": 1.142, "bond_order": 0.49}, {"atoms": "O10–H29", "length_ang": 1.279, "bond_order": 0.35}]}, {"point": "intermediate 5", "what": "an adduct", "molecules": "Si₃H₁₄N₄O + H₃O⁺ + 2 H₂O", "free_energy_at_25_C_kJ_per_mol": {"ωB97M-V": -0.9, "PBE0-D3(BJ)": -9.1, "r²SCAN-D4": -14.2, "LC-ωPBE-D3(BJ)": -6.6, "CCSD(T)": 4.4, "ωB97M-V in C-PCM": 0.2}, "energy_without_thermal_terms_by_ωB97M-V_kJ_per_mol": -80.1, "note": "It's the same molecule as intermediate 2, but for its conformer and any protons away from the centre, with a like group named as the one that leaves. So no saddle need be crossed between them.", "centre": "Si2", "centre's_charge": 1.72, "centre's_neighbours": [{"atoms": "Si2–N7", "group": "NH₃, which leaves", "length_ang": 2.03, "bond_order": 0.41, "charge": -0.76, "hydrogen_bonds_accepted": 0}, {"atoms": "Si2–N1", "group": "NH₂", "length_ang": 1.757, "bond_order": 0.73, "charge": -1.0, "hydrogen_bonds_accepted": 1, "angle_from_the_leaving_atom": 88}, {"atoms": "Si2–N3", "group": "NH(Si)", "length_ang": 1.741, "bond_order": 0.75, "charge": -1.18, "hydrogen_bonds_accepted": 0, "angle_from_the_leaving_atom": 89}, {"atoms": "Si2–N5", "group": "NH(Si)", "length_ang": 1.741, "bond_order": 0.76, "charge": -1.18, "hydrogen_bonds_accepted": 0, "angle_from_the_leaving_atom": 88}, {"atoms": "Si2–O10", "group": "OH", "length_ang": 1.81, "bond_order": 0.49, "charge": -0.8, "hydrogen_bonds_accepted": 1, "angle_from_the_leaving_atom": 177}]}, {"point": "saddle 7", "what": "Between the two ends of its descents, H27 moves from O9 to O11 and H31 moves from O11 to N1.", "unstable_mode_per_cm": "738i", "that_mode_mostly_changes": ["O9–H27", "O11–H27"], "free_energy_at_25_C_kJ_per_mol": {"ωB97M-V": 2.9, "PBE0-D3(BJ)": -7.1, "r²SCAN-D4": -14.3, "LC-ωPBE-D3(BJ)": -3.6, "CCSD(T)": 7.7, "ωB97M-V in C-PCM": 1.0}, "energy_without_thermal_terms_by_ωB97M-V_kJ_per_mol": -72.0, "centre": "Si2", "centre's_charge": 1.73, "centre's_neighbours": [{"atoms": "Si2–N7", "group": "NH₃, which leaves", "length_ang": 2.066, "bond_order": 0.39, "charge": -0.77, "hydrogen_bonds_accepted": 0}, {"atoms": "Si2–N1", "group": "NH₂", "length_ang": 1.782, "bond_order": 0.68, "charge": -0.96, "hydrogen_bonds_accepted": 1, "angle_from_the_leaving_atom": 87}, {"atoms": "Si2–N3", "group": "NH(Si)", "length_ang": 1.74, "bond_order": 0.76, "charge": -1.18, "hydrogen_bonds_accepted": 0, "angle_from_the_leaving_atom": 88}, {"atoms": "Si2–N5", "group": "NH(Si)", "length_ang": 1.74, "bond_order": 0.76, "charge": -1.18, "hydrogen_bonds_accepted": 0, "angle_from_the_leaving_atom": 87}, {"atoms": "Si2–O10", "group": "OH", "length_ang": 1.772, "bond_order": 0.54, "charge": -0.86, "hydrogen_bonds_accepted": 1, "angle_from_the_leaving_atom": 177}], "other_changing_bonds": [{"atoms": "N1–H31", "length_ang": 1.539, "bond_order": 0.24}, {"atoms": "O9–H27", "length_ang": 1.229, "bond_order": 0.4}, {"atoms": "O11–H27", "length_ang": 1.194, "bond_order": 0.44}, {"atoms": "O11–H31", "length_ang": 1.069, "bond_order": 0.6}]}, "intermediate 3", "saddle 4", "the products' complex"], "barrier_at_25_C_kJ_per_mol": {"ωB97M-V": 21.2, "PBE0-D3(BJ)": 30.3, "r²SCAN-D4": 25.0, "LC-ωPBE-D3(BJ)": 25.6, "CCSD(T)": 23.7, "ωB97M-V in C-PCM": 20.9}}, "net_reaction": {"about": "That bond's reaction with the neutral reagent, between separate molecules in the continuum with no explicit water, each at 1 mol/L but for water, which is pure. Against eight measured equilibria, ωB97M-V's net reactions are 28 kJ/mol (109%) too favourable for the four in which HF replaces a borate's OH, and 6 (47%) off on average for the rest.", "smiles": "N[Si](N)(N[SiH3])N[SiH3] + O >> N + N[Si](O)(N[SiH3])N[SiH3]", "free_energy_at_25_C_kJ_per_mol": {"ωB97M-V": -49.8, "PBE0-D3(BJ)": -46.9, "r²SCAN-D4": -51.9, "LC-ωPBE-D3(BJ)": -47.0, "CCSD(T)": -48.9, "ωB97M-V in C-PCM": -56.0}, "energy_without_thermal_terms_by_ωB97M-V_kJ_per_mol": -38.3}, "other_saddles_or_held_points": {"about": "These are the structures' own B3LYP-D4 energies, with no thermal terms, above the reactants' complex. None is on the paths above.", "list": [{"between": ["the products' complex", "an adduct"], "is_a_saddle": true, "energy_kJ_per_mol": 11.7, "changing_bonds_ang": ["Si–N 2.75"]}, {"between": ["intermediate 3", "intermediate 1"], "is_a_saddle": true, "energy_kJ_per_mol": 29.6, "changing_bonds_ang": ["O–H 1.54", "O–H 1.25", "O–H 1.03", "O–H 1.17"]}, {"between": ["intermediate 5", "an adduct"], "is_a_saddle": true, "energy_kJ_per_mol": 34.9, "changing_bonds_ang": ["N–H 1.66", "O–H 1.22", "O–H 1.20", "O–H 1.03"]}]}, "starts_in_the_search": 10261, "doubts": ["Some of these results are doubtful; see the notes after them."], "series": ["Si–NH₂, with NH₂ or NHSiH₃ on the centre, in which what changes is the number of NHSiH₃ groups on the centre", "Si(NHSiH₃)₂(NH₂)–NH₂ with each etchant"], "structures_ang": {"the separate cluster": ["N -2.078 -1.458 -0.126", "Si -0.740 -0.382 -0.084", "N -0.831 1.268 -0.572", "N 0.408 -1.050 -1.188", "Si 1.712 -0.251 -1.990", "N -0.308 -0.267 1.584", "Si 0.581 0.983 2.375", "H -2.837 -1.350 0.543", "H -2.434 -1.792 -1.020", "H -0.946 1.498 -1.558", "H -1.343 1.936 0.000", "H 0.391 -2.064 -1.290", "H 2.580 0.507 -1.050", "H 2.537 -1.284 -2.667", "H 1.243 0.717 -3.017", "H -0.499 -1.092 2.153", "H 1.868 1.288 1.695", "H -0.177 2.261 2.452", "H 0.874 0.532 3.760"], "the reactants' complex": ["N -0.258 -0.025 -1.561", "Si -0.953 -0.252 0.111", "N 0.254 0.029 1.268", "Si 1.164 -1.162 2.151", "N -1.433 -1.888 0.126", "Si -2.520 -2.675 1.231", "N -2.139 0.977 0.230", "O 2.118 -1.525 -1.762", "O -0.709 3.476 0.193", "O 3.179 0.750 -0.658", "O 1.152 2.450 -1.491", "H 0.175 0.921 -1.670", "H -0.943 -0.144 -2.317", "H 0.501 1.001 1.462", "H 0.294 -1.946 3.063", "H 1.838 -2.122 1.242", "H 2.180 -0.436 2.948", "H -1.044 -2.484 -0.609", "H -1.880 -3.860 1.852", "H -2.858 -1.680 2.276", "H -3.765 -3.122 0.556", "H -2.862 1.017 -0.491", "H -2.578 1.098 1.144", "H 0.528 -0.700 -1.732", "H 2.155 -2.230 -1.098", "H 2.603 -0.764 -1.354", "H -1.262 4.186 -0.167", "H -1.284 2.670 0.188", "H 2.513 1.425 -0.928", "H 4.020 1.065 -1.020", "H 0.531 2.953 -0.902", "H 1.280 2.998 -2.280"], "saddle 1": ["N -2.358 -0.661 1.312", "Si -0.607 -0.068 0.930", "N 0.157 -0.648 2.338", "Si 1.816 -0.791 2.840", "N -0.212 -0.901 -0.496", "Si 0.560 -2.436 -0.720", "N -1.027 1.574 0.637", "O 2.173 0.828 -2.124", "O 1.780 0.908 0.572", "O -0.243 0.757 -3.410", "O -2.286 1.743 -1.902", "H -3.003 -0.442 0.543", "H -2.397 -1.680 1.439", "H -0.486 -0.991 3.054", "H 1.764 -1.623 4.072", "H 2.656 -1.498 1.847", "H 2.456 0.495 3.207", "H -0.333 -0.362 -1.357", "H 0.019 -3.069 -1.949", "H 2.034 -2.334 -0.875", "H 0.271 -3.292 0.455", "H -1.722 1.984 1.264", "H 2.649 1.585 -2.496", "H -2.765 -0.246 2.161", "H 1.940 0.914 -0.405", "H -1.874 1.735 -0.998", "H -0.250 2.226 0.537", "H 1.305 0.807 -2.599", "H -0.540 -0.090 -3.775", "H 2.044 1.783 0.890", "H -2.501 2.671 -2.077", "H -1.020 1.122 -2.915"], "intermediate 1": ["N -0.276 -2.714 0.403", "Si -0.005 -0.739 0.394", "N 1.710 -0.894 0.614", "Si 2.870 -1.349 -0.577", "N -0.567 -0.674 -1.240", "Si -0.592 0.668 -2.333", "N -1.061 -0.617 1.769", "O -1.945 2.677 0.940", "O 0.112 1.164 0.396", "O -3.524 0.448 0.874", "O 2.373 2.500 0.306", "H 0.062 -3.127 1.277", "H -1.257 -2.997 0.302", "H 2.092 -0.352 1.390", "H 4.144 -1.713 0.093", "H 3.177 -0.283 -1.572", "H 2.353 -2.519 -1.331", "H -0.880 -1.545 -1.664", "H -0.979 0.118 -3.659", "H -1.579 1.718 -1.974", "H 0.732 1.325 -2.475", "H -1.260 -1.449 2.322", "H -0.926 0.175 2.395", "H 0.238 -3.184 -0.349", "H -2.645 1.979 0.866", "H -2.124 3.300 0.218", "H -0.651 1.792 0.612", "H 0.988 1.653 0.378", "H -3.703 0.158 -0.034", "H -2.707 -0.050 1.147", "H 2.979 2.247 1.022", "H 2.853 2.282 -0.509"], "saddle 2": ["N 0.245 -2.817 0.420", "Si 0.601 -0.847 0.129", "N 2.282 -1.115 0.493", "Si 3.448 0.033 1.043", "N 0.004 -1.024 -1.496", "Si -0.378 0.197 -2.654", "N -0.554 -0.517 1.408", "O -2.949 2.408 0.126", "O 0.859 0.942 -0.080", "O -3.097 -0.261 0.342", "O -0.479 2.850 0.573", "H 0.510 -3.127 1.360", "H -0.747 -3.051 0.304", "H 2.608 -2.079 0.535", "H 2.997 0.795 2.239", "H 3.812 1.036 0.006", "H 4.677 -0.720 1.405", "H -0.212 -1.965 -1.821", "H -0.858 -0.493 -3.879", "H -1.439 1.135 -2.204", "H 0.800 1.029 -3.024", "H -0.679 -1.228 2.128", "H -0.469 0.386 1.873", "H 0.761 -3.413 -0.235", "H -3.067 1.416 0.144", "H -3.179 2.682 -0.776", "H -1.483 2.675 0.394", "H 1.506 1.236 -0.738", "H -3.111 -0.706 -0.519", "H -2.168 -0.406 0.696", "H 0.137 1.944 0.279", "H -0.375 3.006 1.528"], "intermediate 2": ["N 0.240 -2.818 0.419", "Si 0.603 -0.841 0.133", "N 2.282 -1.122 0.500", "Si 3.458 0.023 1.032", "N 0.007 -1.021 -1.493", "Si -0.370 0.203 -2.649", "N -0.556 -0.522 1.414", "O -2.946 2.401 0.121", "O 0.860 0.937 -0.067", "O -3.090 -0.257 0.344", "O -0.503 2.862 0.563", "H 0.504 -3.132 1.359", "H -0.751 -3.049 0.301", "H 2.602 -2.088 0.549", "H 3.025 0.792 2.230", "H 3.813 1.021 -0.014", "H 4.689 -0.732 1.384", "H -0.208 -1.961 -1.820", "H -0.842 -0.483 -3.880", "H -1.435 1.138 -2.204", "H 0.809 1.038 -3.008", "H -0.678 -1.235 2.131", "H -0.468 0.379 1.882", "H 0.756 -3.414 -0.237", "H -3.062 1.407 0.146", "H -3.174 2.670 -0.783", "H -1.515 2.673 0.380", "H 1.507 1.228 -0.726", "H -3.102 -0.701 -0.517", "H -2.161 -0.406 0.701", "H 0.101 1.982 0.292", "H -0.399 3.029 1.515"], "saddle 3": ["N 0.187 -2.797 0.404", "Si 0.640 -0.800 0.137", "N 2.295 -1.190 0.519", "Si 3.528 -0.091 1.015", "N 0.024 -0.967 -1.485", "Si -0.326 0.287 -2.616", "N -0.528 -0.485 1.429", "O -3.014 2.242 0.053", "O 0.948 0.931 -0.022", "O -2.974 -0.176 0.418", "O -0.637 2.979 0.492", "H 0.433 -3.134 1.339", "H -0.813 -2.985 0.279", "H 2.563 -2.171 0.587", "H 3.161 0.708 2.215", "H 3.909 0.880 -0.047", "H 4.733 -0.895 1.350", "H -0.224 -1.896 -1.820", "H -0.805 -0.365 -3.864", "H -1.381 1.231 -2.163", "H 0.866 1.110 -2.958", "H -0.624 -1.197 2.152", "H -0.396 0.412 1.897", "H 0.680 -3.404 -0.259", "H -3.023 1.139 0.179", "H -3.205 2.440 -0.880", "H -2.037 2.565 0.238", "H 1.591 1.203 -0.692", "H -3.021 -0.657 -0.424", "H -2.023 -0.344 0.789", "H -0.026 2.202 0.321", "H -0.498 3.229 1.418"], "intermediate 3": ["N 0.279 2.512 0.597", "Si -0.336 0.711 0.028", "N -1.774 1.368 -0.696", "Si -1.895 2.383 -2.089", "N 1.087 0.537 -0.942", "Si 1.634 -0.603 -2.127", "N -0.925 -1.148 -0.390", "O 0.870 -2.930 1.230", "O -1.234 -1.984 2.729", "O 2.210 -0.746 2.260", "O -0.342 0.353 1.654", "H -0.426 2.937 1.205", "H 1.146 2.475 1.143", "H -2.623 0.827 -0.521", "H -0.808 3.393 -2.040", "H -3.213 3.066 -2.094", "H -1.763 1.651 -3.379", "H 1.757 1.299 -0.844", "H 2.174 -1.853 -1.530", "H 0.521 -0.999 -3.028", "H 2.708 0.047 -2.916", "H -1.083 -1.312 -1.389", "H -0.283 -1.877 -0.041", "H 0.442 3.173 -0.169", "H 1.337 -3.778 1.248", "H -1.826 -1.343 0.059", "H -2.088 -2.324 2.422", "H -0.556 -2.530 2.266", "H 1.503 -2.257 1.578", "H 2.866 -0.357 1.662", "H -0.756 -0.478 2.000", "H 1.395 -0.218 2.113"], "saddle 4": ["N -0.523 -0.667 -2.244", "Si 0.005 -0.576 -0.447", "N 0.336 -2.207 -0.084", "Si -0.655 -3.311 0.813", "N -1.454 0.040 0.179", "Si -1.869 0.929 1.610", "N 0.851 -0.228 2.055", "O -1.261 1.979 -3.071", "O 0.513 3.035 -1.238", "O 3.533 0.591 0.695", "O 1.286 0.393 -0.739", "H -1.310 -1.310 -2.389", "H 0.239 -1.010 -2.841", "H 1.239 -2.571 -0.392", "H -2.039 -3.333 0.277", "H -0.744 -2.957 2.254", "H -0.051 -4.659 0.688", "H -2.229 0.011 -0.487", "H -0.972 2.088 1.842", "H -3.244 1.438 1.379", "H -1.887 0.099 2.839", "H 0.352 -0.752 2.776", "H 1.741 -0.713 1.924", "H -0.813 0.265 -2.620", "H -2.174 2.167 -2.806", "H -0.699 2.460 -2.415", "H 0.852 2.143 -1.000", "H 0.091 3.362 -0.428", "H 4.233 0.929 0.115", "H 3.496 1.225 1.430", "H 1.080 0.682 2.462", "H 2.077 0.454 -0.139"], "the products' complex": ["N -0.094 0.426 2.424", "Si 0.224 -0.507 0.651", "N 1.030 0.948 0.086", "Si 2.222 0.987 -1.183", "N 1.076 -1.758 1.504", "Si 2.024 -3.050 0.860", "N -1.358 2.199 -1.271", "O -1.196 -0.116 -2.897", "O -3.104 1.626 0.925", "O -1.474 -0.561 0.619", "O 0.418 -1.227 -0.937", "H 0.771 0.672 2.916", "H -0.626 1.295 2.310", "H 1.199 1.672 0.784", "H 1.607 0.969 -2.532", "H 3.216 -0.111 -1.109", "H 2.950 2.275 -1.033", "H 1.107 -1.708 2.521", "H 3.218 -2.596 0.100", "H 2.489 -3.877 2.004", "H 1.237 -3.920 -0.056", "H -1.307 3.124 -1.708", "H -0.478 1.983 -0.759", "H -0.641 -0.159 3.062", "H -1.980 -0.683 -2.941", "H -4.031 1.383 0.779", "H -0.601 -0.552 -2.236", "H -1.470 1.452 -1.991", "H -2.607 0.773 0.920", "H -1.827 -0.964 -0.188", "H -2.143 2.156 -0.589", "H 0.149 -2.152 -1.033"], "saddle 5": ["N -1.609 0.771 0.003", "Si -0.448 -0.388 0.545", "N -1.052 -1.946 0.904", "Si -0.222 -3.385 1.388", "N 1.215 -0.314 0.162", "Si 2.190 -1.162 -0.996", "N -0.265 0.400 2.259", "O 1.058 2.879 1.591", "O -0.148 1.206 -3.272", "O -0.524 -1.006 -1.737", "O -0.075 2.872 -0.999", "H 0.161 1.350 2.188", "H -2.164 0.534 -0.817", "H -2.054 -2.059 0.737", "H -0.993 -4.078 2.452", "H 1.111 -3.001 1.908", "H -0.035 -4.352 0.273", "H 1.775 0.257 0.796", "H 1.818 -2.592 -1.101", "H 3.581 -1.083 -0.474", "H 2.196 -0.565 -2.352", "H -1.161 0.499 2.751", "H 0.340 -0.156 2.874", "H -2.220 1.177 0.713", "H 0.830 3.693 2.064", "H 0.728 3.014 0.674", "H -0.078 1.889 -2.566", "H -0.885 1.496 -3.831", "H -1.280 -1.553 -1.999", "H -0.476 -0.249 -2.378", "H -0.614 3.665 -1.138", "H -0.699 2.187 -0.624"], "intermediate 4": ["N 1.208 -1.269 1.168", "Si -0.144 -0.775 0.193", "N -1.314 0.381 0.727", "Si -1.411 2.079 0.408", "N -0.368 -1.410 -1.408", "Si -1.805 -1.330 -2.359", "N -1.226 -2.237 1.013", "O 2.553 2.016 1.052", "O 1.487 0.695 3.189", "O 0.936 1.446 -2.965", "O 0.946 0.635 -0.470", "H 1.201 -2.191 1.601", "H 2.140 -1.082 0.801", "H -2.099 0.032 1.273", "H -2.719 2.534 0.948", "H -0.344 2.874 1.067", "H -1.374 2.396 -1.043", "H 0.490 -1.506 -1.953", "H -1.681 -2.261 -3.510", "H -2.963 -1.730 -1.520", "H -2.105 0.023 -2.905", "H -0.828 -3.155 0.796", "H -2.190 -2.257 0.666", "H -1.291 -2.177 2.036", "H 3.486 1.770 0.946", "H 2.278 1.629 1.923", "H 2.089 0.374 3.878", "H 1.347 -0.079 2.580", "H 1.107 0.727 -3.595", "H 0.041 1.753 -3.180", "H 1.607 1.174 0.075", "H 0.945 0.920 -1.433"], "saddle 6": ["N -0.900 1.230 0.549", "Si -0.429 -0.428 0.882", "N -1.632 -1.650 1.178", "Si -2.746 -2.341 0.054", "N 1.264 -0.802 1.029", "Si 2.424 -1.131 -0.205", "N -0.447 0.042 2.849", "O 1.373 2.781 0.213", "O -0.309 0.745 -2.794", "O -0.428 -0.767 -0.908", "O 1.585 2.418 -2.433", "H -1.377 0.325 3.174", "H -1.377 1.391 -0.337", "H -1.822 -1.903 2.146", "H -2.087 -3.211 -0.958", "H -3.524 -1.320 -0.697", "H -3.698 -3.178 0.829", "H 1.671 -0.789 1.963", "H 3.717 -1.412 0.471", "H 2.631 -0.003 -1.149", "H 2.063 -2.317 -1.029", "H -0.160 -0.739 3.448", "H 0.187 0.819 3.066", "H -1.417 1.726 1.274", "H 0.547 2.233 0.378", "H 1.128 3.689 0.446", "H -0.148 0.235 -3.606", "H 0.480 1.401 -2.676", "H -0.351 0.026 -1.908", "H -0.227 -1.668 -1.201", "H 2.445 2.000 -2.597", "H 1.564 2.598 -1.450"], "intermediate 5": ["N -0.899 1.231 0.547", "Si -0.431 -0.430 0.875", "N -1.637 -1.648 1.182", "Si -2.740 -2.352 0.057", "N 1.263 -0.802 1.032", "Si 2.421 -1.136 -0.202", "N -0.448 0.046 2.848", "O 1.379 2.766 0.210", "O -0.312 0.767 -2.795", "O -0.428 -0.768 -0.903", "O 1.578 2.411 -2.430", "H -1.378 0.329 3.174", "H -1.373 1.393 -0.340", "H -1.835 -1.889 2.152", "H -2.071 -3.222 -0.948", "H -3.524 -1.342 -0.703", "H -3.690 -3.193 0.831", "H 1.670 -0.779 1.966", "H 3.716 -1.412 0.472", "H 2.627 -0.013 -1.152", "H 2.062 -2.327 -1.020", "H -0.160 -0.735 3.448", "H 0.185 0.823 3.063", "H -1.417 1.726 1.271", "H 0.549 2.223 0.377", "H 1.142 3.675 0.450", "H -0.157 0.260 -3.610", "H 0.489 1.424 -2.671", "H -0.351 0.063 -1.942", "H -0.227 -1.669 -1.195", "H 2.434 1.988 -2.600", "H 1.562 2.589 -1.445"], "saddle 7": ["N -0.259 1.261 0.959", "Si 0.119 -0.478 1.033", "N -1.103 -1.593 1.574", "Si -2.465 -2.167 0.683", "N 1.772 -0.962 0.786", "Si 2.589 -1.307 -0.695", "N 0.618 -0.183 3.016", "O -2.003 2.466 -3.265", "O 0.238 1.211 -2.474", "O -0.322 -0.629 -0.676", "O 1.254 2.527 -0.725", "H 1.354 0.521 3.134", "H -1.117 1.443 0.432", "H -1.112 -1.866 2.556", "H -3.271 -3.013 1.602", "H -2.082 -2.998 -0.491", "H -3.338 -1.076 0.173", "H 2.376 -1.047 1.602", "H 3.948 -1.797 -0.342", "H 2.748 -0.124 -1.580", "H 1.911 -2.361 -1.496", "H -0.179 0.133 3.576", "H 0.964 -1.038 3.465", "H -0.348 1.758 1.845", "H -2.344 2.145 -4.116", "H -2.732 2.323 -2.640", "H 0.805 1.939 -1.663", "H -0.602 1.656 -2.775", "H -0.036 0.449 -1.874", "H -0.294 -1.520 -1.053", "H 0.721 2.035 0.060", "H 2.192 2.290 -0.632"]}, "notes_on_the_results": {"doubts": ["For saddle 1: the surface is so flat that the vibrations don't confirm it as a saddle."]}, "run_times": ["search by a learned potential (OrbMol-v2) plus a model of solvation (32 atoms): 1,154 s on 32 vCPUs (AMD EPYC).", "convergence of saddles, with the descents to their ends, by B3LYP-D4 in C-PCM water, in PySCF, 11 runs (32 atoms): 382 to 1,389 s each on 16 vCPUs (AMD EPYC, Intel Xeon).", "relaxation of the lowest candidates by B3LYP-D4 in C-PCM water, in PySCF, 7 runs (32 atoms): 254 to 1,025 s each on 16 vCPUs (AMD EPYC, Intel Xeon).", "vibrations by B3LYP-D4 in C-PCM water, in PySCF, 14 runs (32 atoms): 533 to 992 s each on 32 vCPUs (AMD EPYC, Intel Xeon).", "search by a learned potential (OrbMol-v2) plus a model of solvation, 3 runs (13 to 19 atoms): 270 to 451 s each on 16 vCPUs (AMD EPYC).", "relaxation of the lowest candidates by B3LYP-D4 in C-PCM water, in PySCF, 2 runs (18 to 19 atoms): 179 to 219 s each on 8 vCPUs (AMD EPYC).", "vibrations by B3LYP-D4 in C-PCM water, in PySCF, 2 runs (18 to 19 atoms): 224 to 234 s each on 16 vCPUs (AMD EPYC).", "relaxation of the lowest candidates by B3LYP-D4 in C-PCM water, in PySCF, 3 runs (3 to 13 atoms): 17 to 107 s each on 4 vCPUs (AMD EPYC, Intel Xeon).", "vibrations by B3LYP-D4 in C-PCM water, in PySCF, 3 runs (3 to 13 atoms): 7 to 149 s each on 4 vCPUs (AMD EPYC, Intel Xeon).", "search by a learned potential (OrbMol-v2) plus a model of solvation, 2 runs (3 to 4 atoms): 10 to 14 s each on 4 vCPUs (AMD EPYC).", "def2-TZVPD single points in PySCF, in four functionals in SMD water, and in ωB97M-V also in C-PCM and a vacuum, 14 runs (32 atoms): 463 to 863 s each on 8 vCPUs (AMD EPYC, Intel Xeon).", "def2-TZVPD single points in PySCF, in four functionals in SMD water, and in ωB97M-V also in C-PCM and a vacuum, 5 runs (3 to 19 atoms): 14 to 300 s each on 4 vCPUs (AMD EPYC)."]}